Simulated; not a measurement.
{"formula": "UAs2", "space_group": "P4/nmm", "property": "relaxed structure and ground state", "method": {"name": "LDA", "program": "dft", "in_general": "The crystal is relaxed with density functional theory in a plane-wave PAW code, using LDA, the local density approximation, with spin. DFT starts from a learned potential's guess (PET-MAD or PET-OMat) where that lies near the starting structure, and from the starting structure too where the guess goes far. A few collinear magnetic orders are tried wherever a moment survives, and the relaxation keeps the starting symmetry unless such an order lowers it. All this is at 0 K, for perfectly ordered crystals, without zero-point energy, spin–orbit coupling, a Hubbard U or long-range dispersion forces.", "caveats": ["The moments on uranium are the spins alone, without the orbital moment, which opposes the spin and is usually as large or larger. The real moments on uranium, and their order, may be quite different, and in many such metals they vanish.", "Spin–orbit coupling, which is left out, splits the 5f bands of uranium, and DFT can miss strong correlation in them, so the real states at the Fermi level may be quite different.", "Its PAW files were made for PBE, and in tests two programs' LDA formation energies typically differed by 0.01 eV per atom, and by 0.02 in oxides."]}, "notes": ["The moments on uranium are the spins alone, without the orbital moment, which opposes the spin and is usually as large or larger. The real moments on uranium, and their order, may be quite different, and in many such metals they vanish.", "Uranium has no stable isotope, so this crystal is radioactive."], "values": {"volume_Å3_per_atom": 19.76, "density_g_per_cm3": 10.86, "formation_energy_eV_per_atom": -0.59, "band_gap_eV": 0.0, "magnetic_order": "antiferromagnetic", "net_spin_moment_μB_per_formula_unit": 0.0, "largest_atomic_spin_moment_μB": 1.18}, "structure": {"origin_choice": 2, "cell": {"a": 3.887, "c": 7.846}, "sites": [["U", "2c", 0.25, 0.25, 0.2837], ["As", "2a", 0.75, 0.25, 0], ["As", "2c", 0.25, 0.25, 0.6441]], "relaxed_in": "LDA", "starting_structure": "a measured one from the Crystallography Open Database", "before_relaxation": {"space_group": "P4/nmm", "origin_choice": 2, "cell": {"a": 3.954, "c": 8.116}, "sites": [["U", "2c", 0.25, 0.25, 0.2827], ["As", "2a", 0.75, 0.25, 0], ["As", "2c", 0.25, 0.25, 0.641]]}}, "measured": ["Measured at an unlisted temperature: a = 3.954 Å and c = 8.116 Å (Journal de Physique (Paris) 26, 561, 1965; COD 1541347). The relaxed volume is 6.6% smaller. In the measured cell, the relaxed fractional coordinates put every atom within 0.03 Å of its measured place."], "notes_on_the_results": {"notes": ["Relaxed UAs₂: space group P4/nmm, 6 atoms in the primitive cell, 19.76 Å³ per atom, 10.86 g/cm³", "Neighbours: U has 9 As (4 at 2.81, 1 at 2.83 and 4 at 2.95 Å). As1 has 4 As at 2.75 Å and 4 U at 2.95 Å. As2 has 5 U (4 at 2.81 and 1 at 2.83 Å). The shortest U–U distance is 3.89 Å.", "Formation energy: −0.590 eV per atom, from α-U (space group Cmcm) and grey As (space group R-3m).", "Magnetism: antiferromagnetic, with no net moment. Spins are parallel out to 4.37 Å, and opposed in all of the U–U pairs at 5.23 Å and in none at 5.50 Å. The spins form (001) layers 3.4 to 4.5 Å apart, two up and two down. The moments within atomic spheres, whose radii are about 0.4 of each atom's shortest bond and so grow with it, are U ±1.18, As2 ±0.04 μB.", "This is the lowest state found from seven collinear starts. On the structure relaxed from parallel spins, rougher runs with fewer k-points give the states these energies in meV per U, by the share of U–U pairs that are opposed: this order (none at 3.89 Å, none at 4.37 Å and all at 5.23 Å), −7.7; parallel, 0; none at 3.89 Å, all at 4.37 Å and all at 5.23 Å, +4.7; none at 3.89 Å, all at 4.37 Å and none at 5.23 Å, +12.4; all at 3.89 Å, half at 4.37 Å and half at 5.23 Å, +35. With the full k-points, and relaxed only where that promised a gain, this state lies 5.0 meV per U below parallel spins. Relaxing this order promised next to no gain, so its structure is the one to which the parallel start relaxed. The list leaves out further states, from +45 up.", "Band gap (LDA): none, so it is a metal. The density of states at the Fermi level, averaged over about 0.1 eV, is 1.70 per eV per atom. Spin–orbit coupling, which is left out, splits the 5f bands of uranium, and DFT can miss strong correlation in them, so the real states at the Fermi level may be quite different."]}, "run_times": {"this_calculation": ["LDA single point, 13 runs: from 6 s (6 atoms, 72 k-points, spin-polarised) to 1.7 min (12 atoms, 392 k-points, spin-polarised) on 4 vCPUs (AMD EPYC), summing to 5.1 min.", "LDA single point (12 atoms, 192 k-points, spin-polarised, light settings): 9 s on 16 vCPUs (AMD EPYC).", "LDA relaxation (6 atoms, 294 k-points, spin-polarised, 6 steps): 42 s on 4 vCPUs (AMD EPYC).", "LDA single point with band energies (12 atoms, 392 k-points, bands at 111 k-points, spin-polarised): 42 s on 16 vCPUs (Intel Xeon).", "Together these used 37 vCPU-minutes."]}}